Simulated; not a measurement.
{"formula": "FeNbO4", "space_group": "Pnc2", "property": "refractive index and optical absorption", "method": {"name": "r²SCAN+U by independent particles, moved to HSE06's gap, without excitons, local fields, phonons or spin–orbit coupling", "program": "dft", "known_error": "We have no test on magnets, and in our tests on 54 other crystals with direct gaps over 1.2 eV, it missed the refractive index measured below the gap by 3% on average."}, "notes": ["In a magnet one shift for all transitions is crude, and those within an ion's own shell, which colour many such crystals, are missing.", "The onsets share the error of HSE06's gap. In our tests on 44 magnetic insulators of 3d metals, HSE06 missed the measured gap, mostly an edge of absorption, by 0.7 eV on average, and was usually too wide.", "Coordinates of k are in the reciprocal axes of the conventional cell.", "The remaining notes are on the crystal's structure and ground state.", "In our tests on oxides, the gap in r²SCAN with a U missed measured ones by 0.5 eV on average, and was about as often too wide as too narrow.", "r²SCAN+U can choose the wrong magnetic order, or give one to a crystal that really has none."], "caution": "The crystal's structure or ground state is in some doubt; see the notes after the results.", "structure": {"cell": {"a": 4.978, "b": 4.686, "c": 5.634}, "sites": [["Fe", "2a", 0, 0, 0], ["Nb", "2b", 0.5, 0, 0.3589], ["O", "4c", 0.1803, 0.2245, 0.2795], ["O", "4c", 0.332, 0.7293, 0.5554]], "relaxed_in": "r²SCAN+U (U = 2.5 eV on Fe)", "starting_structure": "a calculated one from the Alexandria database"}, "values": {"refractive_index_at_long_wavelengths": 2.33, "electronic_permittivity": 5.44, "refractive_index_at_589_nm": 2.43, "refractive_index_at_589_nm_by_polarisation": {"along a": 2.48, "along b": 2.49, "along c": 2.32}, "birefringence_at_long_wavelengths": 0.148, "birefringence_at_589_nm": 0.171, "abbe_number": 17, "onset_of_direct_absorption_at_1_per_μm_eV": 3.71, "onset_above_band_gap_eV": 0.09, "onset_of_direct_absorption_at_10_per_μm_eV": 3.96, "direct_absorption_at_589_nm_per_μm": 0, "efficiency_of_an_ideal_solar_cell_0.5_μm_thick_by_direct_absorption_percent": 0.5}, "ground_state": {"method": "r²SCAN+U", "program": "dft", "energy_above_hull_meV_per_atom": 12, "magnetic_order": "antiferromagnetic"}, "notes_on_the_results": {"notes": ["Every transition is moved up by 1.00 eV, which makes the least direct gap 3.67 eV, as in HSE06. The band gap in HSE06 is 3.61 eV, and without phonons nothing is absorbed between the two.", "The transition across r²SCAN+U's least direct gap, at a point near k = (0.23, 0.23, 0), is forbidden or nearly so: its Kane energy 2|p|²/m is under 0.01 eV. The first transition at that point whose mean Kane energy is 1 eV or more lies 2.99 eV higher.", "The polarisations' onsets lie close together: their spread, from where one reaches 1 per μm to where all do, is 0.04 eV.", "Up to 11 eV, the mean ε₂, smoothed by 0.1 eV, has peaks of 7.8 at 6.0 eV and 3.8 at 8.9 eV.", "The remaining notes are on the crystal's structure and ground state.", "The crystal lies 12 meV per atom above another structure of this formula, a measured one (COD 2002235) in space group P2/c."]}, "run_times": {"this_property": ["HSE06 single point with band energies (12 atoms, 54 k-points, bands at 12 k-points, spin-polarised): 26 s on 16 vCPUs (AMD EPYC).", "r²SCAN+U single point with independent-particle optics (12 atoms, 300 k-points, 150-point k-mesh for the optics, 105 bands, k·p interpolation between the k-points, spin-polarised): 49 s on 16 vCPUs (AMD EPYC).", "r²SCAN+U single point with independent-particle optics (12 atoms, 300 k-points, 1 k-point for the optics, 38 empty bands, spin-polarised): 51 s on 16 vCPUs (AMD EPYC).", "Together these used 34 vCPU-minutes."]}}